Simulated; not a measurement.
{"material": "amorphous SiO₂/largely crystalline HfO₂ with an oxide layer of 75% Sc and 25% Nb", "family": "dipole layers between amorphous silica and largely crystalline hafnia", "design": {"dopant": "Sc", "codopant": "Nb", "share": 25}, "added_cations_1e14_per_cm2": {"Nb": 1.81, "Sc": 5.44}, "method": "Learned potentials made this structure. NEP89 quenched the two films, and PET-MAD relaxed them, and then, with every mass set to 25 u, melted the middle of the stack at 5000 K, held it at 3200 K for 4.5 ps, cooled it to 1400 K in 9 ps and then to 100 K, and relaxed it. r²SCAN at 500 eV (PAW, Γ point, dipole correction) then relaxed it for up to 12 steps, towards 0.12 eV/Å. Atoms tagged 0 stayed where the potentials put them, and those tagged 2 moved as one body. The undoped stacks' and crystalline oxides' values were calculated beforehand in the DFT code, with the same PAW files. A threshold shift is the vacuum step of a blank, which is the same stack with a layer of HfO₂, less this stack's.", "check_against_measurements": "This method missed its check: for six elements, differences between mean shifts were 0.32 V off, where 0.25 was allowed and predicting no change gives 0.44. That supports a large change's direction, and not its size. The other quantities are unchecked. No measured shift was compared for Nb. Measured with Sc alone, in other stacks: −0.05 V for a whole film of its oxide, with fixed charge taken out (Adachi et al., ECS Transactions 11(4), 157, 2007).", "limits": "There is no silicon channel, gate metal or fixed charge, and the layer was put at the interface by hand. The potentials have no explicit long-range electrostatics. PET-MAD's energies favour large dipoles more than r²SCAN's do, so it probably exaggerates differences between layers. The slab's free faces can set its gap. The melt's height is fixed by an assumed volume for each oxide, which the added thickness mostly repeats.", "note": "This is one small glass. Its step scatters from glass to glass by 0.6 to 1.2 V, depending on the layer, so only the mean of many is a prediction. A state's shares are as the DFT code divides it among the atoms, and another division would give other shares.", "zero_of_the_shifts": "The blank only adds HfO₂ to HfO₂, which should shift nothing, yet its vacuum step lies 0.26 ± 0.05 V from that of the stack with no layer, for an unknown cause. So the zero of these shifts is unsure by about that much, and those from the blank were mostly more negative than the measured ones. This layer's mean shift is negative from the blank and positive from the stack with no layer, so the calculation doesn't show which way it moves a threshold.", "threshold_shift_of_all_cells_V": {"mean": -0.209, "standard_error": 0.058, "cells": 128, "mean_from_the_stack_with_no_layer": 0.055}, "r2SCAN": {"vacuum_step_hafnia_less_silica_eV": -1.79, "slab_gap_eV": 3.651, "highest_filled_state_shares": {"O": 0.95, "Si": 0.0, "Hf": 0.05, "Nb": 0.0, "Sc": 0.0}, "lowest_empty_state_shares": {"O": 0.33, "Si": 0.02, "Hf": 0.05, "Nb": 0.59, "Sc": 0.01}, "threshold_shift_V": 0.452, "largest_force_left_eV_per_angstrom": 0.405, "dopants": {"Nb": {"effective_coordination_number": 4.79, "oxygen_bond_angstrom": 1.924, "share_of_its_oxygens_on_Si": 0.56, "share_of_its_oxygens_on_Hf": 0.33}, "Sc": {"effective_coordination_number": 4.58, "oxygen_bond_angstrom": 2.07, "share_of_its_oxygens_on_Si": 0.42, "share_of_its_oxygens_on_Hf": 0.69}}, "Si_O_Si_bridges": 38, "oxygens_on_one_Si": 20, "O_O_bonds": 0}, "structure_from_the_learned_potentials": {"cell_angstrom": [10.5, 10.5, 29.0], "elements": "O Si O O O O Si O O O Si O O O Si O O Si O Si O Si O O O Si O Si Si O Si Si O O O O Si O O O O O Si O O O O O Si Si Si Si O O O O O O O O Si O O Si Si Si O O Si O Si O Hf O O O Hf Hf Hf O O O Hf Hf O O O Hf Hf O O Hf O O O O Hf O O Hf Hf Hf O O O O O O Hf O Hf O O O O O Hf O Hf Hf O Hf O Hf O O O O O O Hf O Hf O O O O O Hf Hf O O O O O Nb O O O O O Sc O O O O O Sc O Sc Sc O Sc O Sc Nb", "tags": "1010111101100101101110101000101111011100001000010010101001000001011011002222222111221221121211111221122211222111212121212121212122112212121112111111111111111111111111", "positions_angstrom": [[4.968, 3.508, 14.769], [9.276, 6.598, 8.769], [0.751, 0.076, 10.049], [2.996, 5.014, 5.052], [6.04, 10.317, 10.453], [8.616, 7.362, 17.729], [8.872, 2.434, 11.896], [0.19, 8.154, 14.46], [1.563, 6.036, 6.783], [8.55, 6.292, 10.199], [3.875, 2.287, 14.815], [9.256, 2.443, 7.336], [2.486, 1.594, 8.776], [7.33, 7.938, 12.1], [8.118, 1.306, 7.225], [8.656, 10.21, 10.186], [1.884, 6.869, 12.362], [5.619, 5.34, 8.323], [3.043, 0.21, 11.304], [2.059, 1.015, 10.198], [7.52, 1.903, 11.157], [3.418, 9.474, 7.306], [7.817, 9.989, 16.365], [8.483, 7.932, 8.25], [4.576, 9.574, 13.012], [4.455, 5.193, 5.755], [5.246, 6.572, 5.392], [1.819, 4.564, 6.119], [6.851, 9.862, 17.645], [4.248, 5.209, 7.413], [3.321, 0.136, 12.986], [0.704, 3.566, 10.266], [7.813, 2.113, 15.792], [1.599, 2.384, 10.934], [0.328, 7.123, 8.715], [4.826, 7.373, 11.499], [9.994, 10.365, 11.041], [1.436, 4.92, 10.776], [0.644, 3.569, 8.623], [4.739, 2.2, 7.469], [10.146, 8.079, 6.341], [4.772, 8.794, 6.73], [7.92, 6.511, 11.688], [6.522, 4.073, 7.804], [7.016, 1.912, 6.191], [3.622, 9.763, 8.909], [6.17, 6.789, 7.851], [9.24, 6.244, 12.646], [5.922, 2.996, 6.713], [5.887, 7.631, 6.477], [7.333, 0.664, 10.116], [8.675, 8.676, 6.825], [9.799, 1.075, 12.108], [8.685, 10.321, 6.874], [10.082, 0.395, 15.414], [0.257, 4.085, 6.016], [2.465, 3.141, 6.64], [10.289, 8.932, 11.76], [2.119, 8.528, 7.159], [7.323, 1.287, 8.64], [10.026, 3.853, 7.47], [3.101, 0.407, 6.573], [5.366, 3.873, 5.453], [5.1, 5.782, 11.37], [0.922, 7.451, 7.222], [8.768, 0.826, 16.213], [8.43, 3.18, 13.235], [9.201, 5.213, 7.87], [2.229, 5.256, 12.158], [5.266, 5.267, 9.861], [3.167, 1.871, 7.321], [7.318, 8.254, 5.987], [9.804, 2.536, 22.419], [8.449, 9.54, 23.879], [3.198, 6.036, 23.889], [8.449, 6.035, 23.88], [9.817, 6.035, 22.412], [7.147, 4.283, 23.518], [9.816, 9.537, 22.41], [7.4, 1.903, 19.704], [1.144, 6.023, 18.558], [0.621, 8.518, 16.95], [1.902, 7.785, 23.519], [7.154, 7.786, 23.51], [9.473, 5.982, 20.24], [8.39, 0.8, 21.929], [5.999, 2.538, 23.947], [8.257, 6.462, 16.027], [4.952, 7.638, 19.264], [3.14, 4.278, 21.938], [1.536, 4.535, 13.412], [1.894, 0.788, 23.526], [4.188, 6.49, 17.751], [7.565, 9.685, 19.107], [8.693, 4.235, 18.463], [1.998, 0.496, 16.684], [1.066, 4.492, 15.357], [0.746, 2.536, 23.948], [5.669, 4.283, 22.134], [2.238, 2.356, 17.602], [0.186, 4.378, 19.113], [4.564, 6.036, 22.416], [0.421, 4.283, 22.136], [6.009, 6.041, 23.939], [2.895, 8.651, 18.825], [4.622, 2.525, 20.363], [3.153, 7.788, 21.934], [5.668, 0.79, 22.134], [4.552, 2.537, 22.425], [0.956, 0.767, 19.16], [9.312, 0.883, 19.689], [2.068, 3.463, 19.367], [6.01, 9.534, 23.94], [4.865, 6.524, 14.432], [5.679, 7.788, 22.122], [9.854, 5.478, 15.409], [7.147, 0.789, 23.517], [9.812, 9.453, 20.292], [4.564, 9.538, 22.418], [5.815, 7.932, 13.497], [3.19, 2.539, 23.907], [8.666, 7.822, 19.633], [8.391, 4.277, 21.93], [5.648, 0.944, 19.789], [0.757, 6.039, 23.943], [6.069, 4.14, 18.884], [3.198, 9.539, 23.89], [4.418, 1.05, 15.687], [0.42, 0.79, 22.135], [3.139, 0.8, 21.939], [2.167, 7.251, 17.404], [0.62, 3.522, 17.213], [1.896, 4.283, 23.525], [8.441, 2.538, 23.898], [4.346, 6.027, 20.306], [0.431, 7.787, 22.126], [6.049, 0.802, 17.793], [8.404, 7.788, 21.925], [2.447, 10.327, 19.891], [4.033, 4.232, 19.407], [4.789, 9.601, 20.289], [0.756, 9.533, 23.941], [3.828, 3.634, 17.495], [2.941, 8.715, 15.962], [6.911, 4.929, 16.011], [1.179, 9.682, 15.598], [7.309, 7.664, 14.82], [6.616, 5.498, 12.03], [3.833, 5.0, 12.02], [3.692, 1.68, 13.313], [2.03, 10.134, 13.8], [7.549, 4.897, 20.017], [6.828, 6.898, 19.702], [2.407, 5.778, 15.927], [2.448, 2.83, 15.448], [9.953, 2.666, 20.317], [3.607, 0.876, 18.706], [7.37, 2.902, 17.837], [9.704, 3.415, 10.878], [4.495, 9.276, 10.595], [7.044, 3.499, 14.569], [9.054, 1.321, 17.749], [4.556, 5.333, 15.953], [5.615, 8.81, 17.546], [3.956, 10.15, 16.924], [0.162, 7.485, 12.822]]}, "structure_after_r2SCAN": {"cell_angstrom": [10.5, 10.5, 29.0], "elements": "O Si O O O O Si O O O Si O O O Si O O Si O Si O Si O O O Si O Si Si O Si Si O O O O Si O O O O O Si O O O O O Si Si Si Si O O O O O O O O Si O O Si Si Si O O Si O Si O Hf O O O Hf Hf Hf O O O Hf Hf O O O Hf Hf O O Hf O O O O Hf O O Hf Hf Hf O O O O O O Hf O Hf O O O O O Hf O Hf Hf O Hf O Hf O O O O O O Hf O Hf O O O O O Hf Hf O O O O O Nb O O O O O Sc O O O O O Sc O Sc Sc O Sc O Sc Nb", "tags": "1010111101100101101110101000101111011100001000010010101001000001011011002222222111221221121211111221122211222111212121212121212122112212121112111111111111111111111111", "positions_angstrom": [[5.452, 4.016, 14.641], [9.276, 6.598, 8.769], [0.983, 0.024, 10.278], [2.996, 5.014, 5.052], [6.23, 10.151, 10.356], [9.121, 8.031, 17.535], [8.944, 2.39, 11.817], [0.384, 8.856, 14.435], [1.563, 6.036, 6.783], [8.641, 6.29, 10.233], [4.358, 2.799, 14.685], [9.256, 2.443, 7.336], [2.486, 1.594, 8.776], [7.439, 8.078, 11.958], [8.118, 1.306, 7.225], [8.866, 10.266, 10.086], [1.805, 6.935, 12.553], [5.619, 5.34, 8.323], [3.355, 0.554, 11.255], [2.157, 1.128, 10.251], [7.577, 1.804, 11.161], [3.418, 9.474, 7.306], [8.334, 10.756, 16.158], [8.483, 7.932, 8.25], [4.878, 9.983, 12.953], [4.455, 5.193, 5.755], [5.246, 6.572, 5.392], [1.819, 4.564, 6.119], [7.393, 10.631, 17.453], [4.248, 5.209, 7.413], [3.698, 0.612, 12.901], [0.728, 3.638, 10.251], [8.369, 2.911, 15.687], [1.666, 2.505, 10.936], [0.328, 7.123, 8.715], [4.911, 7.561, 11.494], [10.108, 10.31, 11.1], [1.396, 5.033, 10.772], [0.644, 3.569, 8.623], [4.739, 2.2, 7.469], [10.146, 8.079, 6.341], [4.772, 8.794, 6.73], [7.994, 6.605, 11.684], [6.522, 4.073, 7.804], [7.016, 1.912, 6.191], [3.622, 9.763, 8.909], [6.17, 6.789, 7.851], [9.164, 6.377, 12.812], [5.922, 2.996, 6.713], [5.887, 7.631, 6.477], [7.461, 0.599, 10.077], [8.675, 8.676, 6.825], [9.862, 1.05, 12.128], [8.685, 10.321, 6.874], [10.611, 1.148, 15.283], [0.257, 4.085, 6.016], [2.465, 3.141, 6.64], [10.26, 8.848, 11.811], [2.119, 8.528, 7.159], [7.323, 1.287, 8.64], [10.026, 3.853, 7.47], [3.101, 0.407, 6.573], [5.366, 3.873, 5.453], [5.148, 5.964, 11.381], [0.922, 7.451, 7.222], [9.285, 1.596, 16.054], [8.558, 3.265, 13.073], [9.201, 5.213, 7.87], [2.216, 5.369, 12.141], [5.298, 5.377, 9.879], [3.167, 1.871, 7.321], [7.318, 8.254, 5.987], [10.44, 3.286, 22.235], [9.086, 10.29, 23.696], [3.835, 6.786, 23.706], [9.085, 6.785, 23.697], [10.453, 6.785, 22.229], [7.784, 5.033, 23.335], [10.453, 10.287, 22.227], [7.979, 2.668, 19.569], [1.776, 6.688, 18.451], [1.147, 9.138, 16.878], [2.538, 8.535, 23.336], [7.79, 8.536, 23.327], [10.07, 6.737, 20.065], [9.027, 1.55, 21.745], [6.636, 3.288, 23.764], [8.721, 7.12, 15.863], [5.523, 8.356, 19.08], [3.777, 5.028, 21.754], [1.66, 4.514, 13.374], [2.531, 1.538, 23.343], [4.75, 7.15, 17.59], [8.142, 10.425, 18.905], [9.265, 4.974, 18.323], [2.482, 1.088, 16.568], [1.539, 5.022, 15.292], [1.383, 3.286, 23.765], [6.306, 5.034, 21.951], [2.771, 2.958, 17.529], [0.752, 5.084, 19.004], [5.201, 6.786, 22.233], [1.057, 5.033, 21.952], [6.645, 6.791, 23.755], [3.498, 9.355, 18.601], [5.215, 3.266, 20.185], [3.79, 8.538, 21.751], [6.305, 1.54, 21.951], [5.189, 3.287, 22.242], [1.592, 1.515, 19.009], [9.865, 1.622, 19.519], [2.629, 4.158, 19.245], [6.646, 10.284, 23.757], [5.282, 6.928, 14.348], [6.316, 8.538, 21.939], [10.457, 6.327, 15.056], [7.784, 1.539, 23.334], [10.406, 10.191, 20.102], [5.2, 10.288, 22.235], [6.111, 8.374, 13.425], [3.827, 3.289, 23.724], [9.241, 8.558, 19.435], [9.028, 5.027, 21.747], [6.239, 1.686, 19.611], [1.394, 6.79, 23.76], [6.627, 4.908, 18.721], [3.834, 10.289, 23.707], [4.936, 1.572, 15.54], [1.057, 1.54, 21.952], [3.776, 1.55, 21.756], [2.728, 7.886, 17.211], [1.128, 4.171, 17.113], [2.532, 5.033, 23.342], [9.077, 3.288, 23.714], [4.954, 6.766, 20.144], [1.068, 8.537, 21.942], [6.657, 1.593, 17.638], [9.04, 8.538, 21.742], [3.043, 11.009, 19.738], [4.569, 4.963, 19.272], [5.379, 10.324, 20.111], [1.393, 10.283, 23.758], [4.378, 4.274, 17.39], [3.41, 9.3, 15.767], [7.453, 5.556, 15.911], [1.562, 10.317, 15.473], [7.674, 8.282, 14.721], [6.664, 5.624, 12.039], [3.832, 5.236, 11.997], [4.101, 2.158, 13.201], [2.382, 10.689, 13.718], [8.106, 5.634, 19.855], [7.411, 7.656, 19.548], [2.89, 6.33, 15.788], [2.999, 3.414, 15.402], [10.547, 3.388, 20.148], [4.18, 1.558, 18.547], [7.918, 3.669, 17.651], [9.723, 3.363, 10.765], [4.546, 9.381, 10.568], [7.45, 4.171, 14.35], [9.616, 2.037, 17.597], [5.006, 5.81, 15.919], [6.165, 9.562, 17.385], [4.391, 10.698, 16.77], [0.158, 7.618, 13.156]]}, "run_times": ["melt and quench of 2 cells with the learned potential PET-MAD, 64 runs (166 atoms): 2,977 to 4,756 s each on 4 vCPUs (AMD EPYC, Intel Xeon).", "r²SCAN relaxation, 128 runs (166 atoms): 106 to 1,069 s each on 16 vCPUs (AMD EPYC, Intel Xeon).", "HSE06 single point, 4 runs (166 atoms): 467 to 502 s each on 16 vCPUs (AMD EPYC)."]}